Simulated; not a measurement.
{"formula": "C16H20O3", "space_group": "P-1", "property": "effective masses", "method": {"name": "r²SCAN+rVV10 without spin–orbit coupling or phonons, as the bare bands' conductivity masses, averaged over each edge's carriers at 300 K", "program": "The DFT code and BoltzTraP2 26.3.1"}, "notes": ["A carrier's mass is the harmonic mean over directions.", "The distance to the next band is the least at one k-point, among the states within 0.1 eV of the edge.", "A density-of-states mass gives the effective density of states at 300 K, and can lie under the conductivity mass where a band isn't parabolic.", "Values are capped at 50 mₑ. A heavier mass is only rough, and the interpolation's noise can make it far too light.", "Coordinates of k are in the reciprocal axes of the conventional cell.", "The remaining notes are on the crystal's structure and ground state.", "In a crystal of molecules, the gap in r²SCAN+rVV10 was typically 35 to 45% narrower than by G₀W₀ in our tests."], "values": {"electron_mass_mₑ": 6.5, "electron_masses_by_direction_mₑ": {"at 24° from [11−1]": 3.8, "at 6° from [1−11]": 5.2, "at 13° from [011]": "over 50"}, "electron_density_of_states_mass_mₑ": 6.5, "effective_density_of_conduction_states_at_300_K_per_cm3": 4.2e+20, "conduction_bottom_at": "Γ", "distance_to_the_next_conduction_band_eV": 0.28, "hole_mass_mₑ": 4.7, "hole_masses_by_direction_mₑ": {"at 13° from c": 2.8, "at 3° from the normal to the ac plane": 5.0, "at 14° from the normal to the bc plane": 12}, "hole_density_of_states_mass_mₑ": 4.0, "effective_density_of_valence_states_at_300_K_per_cm3": 2e+20, "valence_top_at": "zone-boundary point k = (0.5, −0.5, 0)", "distance_to_the_next_valence_band_eV": 0.16}, "structure": {"cell": {"a": 7.992, "b": 8.562, "c": 10.542, "alpha": 69.08, "beta": 79.37, "gamma": 91.15}, "sites": [["C", "2i", -0.0104, 0.2379, 0.41], ["C", "2i", 0.0406, 0.7639, 0.9435], ["C", "2i", 0.0375, 0.2385, 0.2696], ["C", "2i", 0.0828, 0.7509, 0.8148], ["C", "2i", 0.1032, 0.1996, 0.4966], ["C", "2i", 0.1286, 0.2067, 0.0107], ["C", "2i", 0.1672, 0.7446, 0.0352], ["C", "2i", 0.1873, 0.7204, 0.5408], ["C", "2i", 0.1977, 0.5316, 0.616], ["C", "2i", 0.2071, 0.2175, 0.2175], ["C", "2i", 0.2377, 0.7635, 0.3849], ["C", "2i", 0.252, 0.201, 0.0898], ["C", "2i", 0.2755, 0.1698, 0.452], ["C", "2i", 0.3314, 0.163, 0.8341], ["C", "2i", 0.3446, 0.2232, 0.2967], ["C", "2i", 0.4163, 0.409, 0.2492], ["H", "2i", 0.0645, 0.1816, 0.6052], ["H", "2i", 0.1005, 0.4593, 0.5938], ["H", "2i", 0.1322, 0.6283, 0.1263], ["H", "2i", 0.1686, 0.8469, 0.0742], ["H", "2i", 0.1607, 0.6846, 0.3512], ["H", "2i", 0.1781, 0.495, 0.7282], ["H", "2i", 0.2151, 0.7354, 0.7787], ["H", "2i", 0.2254, 0.8945, 0.3251], ["H", "2i", 0.2803, 0.7903, 0.5698], ["H", "2i", 0.295, 0.7396, 0.9795], ["H", "2i", 0.3221, 0.4958, 0.5781], ["H", "2i", 0.3164, 0.4891, 0.2649], ["H", "2i", 0.3713, 0.7408, 0.3592], ["H", "2i", 0.3294, 0.1487, 0.736], ["H", "2i", 0.3825, 0.1801, 0.0551], ["H", "2i", 0.3757, 0.0505, 0.9034], ["H", "2i", 0.4169, 0.2729, 0.8177], ["H", "2i", 0.4753, 0.4523, 0.139], ["H", "2i", 0.5131, 0.4161, 0.3081], ["H", "2i", 0.4887, 0.9367, 0.6443], ["O", "2i", 0.1601, 0.1845, 0.8885], ["O", "2i", 0.3744, 0.1136, 0.5313], ["O", "2i", 0.4802, 0.1299, 0.2683]], "relaxed_in": "r²SCAN+rVV10", "starting_structure": "a measured one from the Crystallography Open Database"}, "ground_state": {"method": "r²SCAN+rVV10", "program": "dft", "energy_above_hull_meV_per_atom": 151, "magnetic_order": "none"}, "notes_on_the_results": {"notes": ["Electrons, whose edge lies at Γ: 3.76 mₑ at 24° from [11−1], 5.24 at 6° from [1−11] and 180 at 13° from [011], with a harmonic mean of 6.49. Their density-of-states mass, with all bands and valleys, is 6.50 mₑ. At the edge's own wavevector, the next band lies 0.41 eV higher. Among the states within 0.1 eV of the edge, that vertical distance falls to about 0.28 eV.", "The remaining notes are on the crystal's structure and ground state.", "Its volume ends 9% smaller than in the measured structure from which it began. The calculation leaves out thermal and zero-point expansion."], "on_the_method": {"known_error": "We have no test on crystals of molecules or on bands as narrow as its electrons' and holes', whose masses depend strongly on the functional, and whose real carriers often hop as small polarons."}}, "run_times": {"this_property": ["r²SCAN+rVV10 single point with band energies, 5 runs (78 atoms, 18 k-points): from 19 s (bands at 7 k-points) to 1.9 min (bands at 320 k-points) on 16 vCPUs (Intel Xeon), summing to 6.1 min.", "BoltzTraP2, band interpolation and Boltzmann transport (78 atoms, 4 bands, 317 irreducible k-points): 4 s on 4 vCPUs (Intel Xeon).", "Together these used 98 vCPU-minutes."]}}